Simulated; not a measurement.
{"formula": "Zr4GeTe4", "space_group": "C2/m", "property": "relaxed structure and formation energy", "method": {"name": "r²SCAN+rVV10", "program": "dft"}, "notes": ["A learned potential took the relaxation's first steps, and DFT finished it. No distortion of lower symmetry was looked for, except any that an order of spins or orbitals brings, so the crystal may be unstable against one.", "The values with spin–orbit coupling rest on a further run, with no atom moved. All the others leave it out.", "The hull is built from a list of measured and predicted phases of these elements, in the same method. Most of those were relaxed by a learned potential and then loosely by DFT, which in a few left the potential's cell as it was.", "In our tests the cohesive energies of 22 transition metals missed by 0.4 eV per atom on average, and a compound carries its elements' errors in proportion.", "The states at the Fermi level are averaged over about 0.1 eV.", "A label such as Zr1 counts that element's sites, in the structure's order.", "The formation energy is relative to ω-Zr (lower in r²SCAN+rVV10 than its usual form), diamond Ge and trigonal Te.", "Our list of phases has no other structure of this formula, so none was compared."], "structure": {"cell": {"a": 13.57, "b": 4.008, "c": 9.965, "beta": 120.26}, "sites": [["Zr", "4i", 0.1811, 0, 0.2738], ["Zr", "4i", 0.4171, 0, 0.0862], ["Ge", "2a", 0, 0, 0], ["Te", "4i", 0.1928, 0, 0.7986], ["Te", "4i", 0.3981, 0, 0.5902]], "relaxed_in": "r²SCAN+rVV10", "before_relaxation": {"source": "a calculated one from the Alexandria database", "space_group": "C2/m", "cell": {"a": 13.733, "b": 3.996, "c": 10.075, "beta": 120.58}, "sites": [["Zr", "4i", 0.1819, 0, 0.2739], ["Zr", "4i", 0.4159, 0, 0.0863], ["Ge", "2a", 0, 0, 0], ["Te", "4i", 0.1917, 0, 0.7982], ["Te", "4i", 0.3978, 0, 0.5908]]}}, "values": {"formation_energy_eV_per_atom": -1.038, "energy_above_hull_meV_per_atom": 18, "cohesive_energy_eV_per_atom": 5.26, "band_gap_eV": 0.0, "states_at_fermi_level_per_eV_per_atom": 0.41, "unenhanced_sommerfeld_coefficient_mJ_per_K2_per_mol_of_atoms": 0.96, "density_g_per_cm3": 6.73, "volume_Å3_per_atom": 26.01, "magnetic_order": "none", "formation_energy_with_spin_orbit_eV_per_atom": -1.032, "band_gap_with_spin_orbit_eV": 0.0, "states_at_fermi_level_with_spin_orbit_per_eV_per_atom": 0.41, "dimensions_of_bonding": 3, "is_polar": false, "nearest_neighbours_Å": {"Zr–Ge": 2.59, "Zr–Te": 2.91}, "neighbours": {"Zr1": "1 Ge at 2.59 Å, 5 Te (2 at 2.91, 2 at 2.95 and 1 at 3.04 Å) and 4 Zr (2 at 3.69 and 2 at 3.72 Å)", "Zr2": "2 Ge at 2.64 Å (99° apart), 4 Te (1 at 2.92, 1 at 2.95 and 2 at 3.05 Å) and 5 Zr (1 at 3.45, 2 at 3.69 and 2 at 3.72 Å)", "Ge": "6 Zr (2 at 2.59 and 4 at 2.64 Å) [octahedron, angles 81 to 99°]", "Te1": "5 Zr (3 at 2.95 and 2 at 3.05 Å)", "Te2": "4 Zr (2 at 2.91, 1 at 2.92 and 1 at 3.04 Å)"}, "lowest_mixture_of_other_formulas": [{"formula": "Zr3GeTe3", "space_group": "I4_132", "share_of_atoms": 0.778, "formation_energy_eV_per_atom": -1.051, "structure_is_from": "Alexandria"}, {"formula": "ZrTe", "space_group": "P-6m2", "share_of_atoms": 0.222, "formation_energy_eV_per_atom": -1.074, "structure_is_from": "the Materials Project"}], "energy_above_that_mixture_meV_per_atom": 18}, "notes_on_the_results": {"notes": ["Through its 5 Te, Zr1 shares edges with 5 Zr, and corners with 7 Zr (Zr–Te–Zr 78 to 173°). Through its 4 Te, Zr2 shares edges with 3 Zr, and corners with 9 Zr (Zr–Te–Zr 78 to 173°). That count leaves out Ge.", "The relaxed crystal is itself among the listed phases, one from Alexandria.", "No lower state came from starting with parallel or opposed spins."], "on_the_method": {"known_error": "On compounds with a large volume per atom in our tests, it missed measured formation enthalpies by 0.06 eV per atom and volumes by 1.7% on average. Its competing phases and elements may have used any of our builds. Put on one zero, their energies agreed within 0.13 meV per atom in nine of ten, but about one magnetic run in fifty ended in another state."}}, "run_times": {"relaxation_and_ground_state": ["The learned potential PET-MAD, first guess at the structure, which DFT may not use (9 atoms): 17 s on 4 vCPUs (AMD EPYC).", "r²SCAN+rVV10 single point, 3 runs (9 atoms): from 13 s (160 k-points, light settings) to 28 s (48 k-points, spin-polarised) on 4 vCPUs (AMD EPYC), summing to 56 s.", "r²SCAN+rVV10 single point, 9 runs: from 9 s (9 atoms, 144 k-points, spin-polarised, light settings) to 29 s (18 atoms, 80 k-points, spin-polarised, light settings) on 16 vCPUs (AMD EPYC), summing to 2.3 min.", "r²SCAN+rVV10 relaxation (9 atoms, 180 k-points, 7 steps): 21 s on 16 vCPUs (AMD EPYC).", "r²SCAN+rVV10 single point with band energies (9 atoms, 200 k-points, bands at 283 k-points): 14 s on 16 vCPUs (AMD EPYC).", "r²SCAN+rVV10 single point with density of states (9 atoms, 108 k-points, 864-point k-mesh for the density of states): 15 s on 16 vCPUs (AMD EPYC).", "r²SCAN+rVV10+SOC single point with density of states (9 atoms, 108 k-points, 864-point k-mesh for the density of states): 44 s on 16 vCPUs (AMD EPYC).", "Together these used 67 vCPU-minutes."]}}